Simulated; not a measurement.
{"formula": "BaNb4O11", "space_group": "P6_322", "property": "Seebeck coefficient against doping and temperature", "of": {"carriers": "holes"}, "method": {"name": "Boltzmann equation at a constant relaxation time, on HSE06's bands with spin–orbit coupling, as our own script fitted them to its levels and r²SCAN's", "program": "The DFT code and BoltzTraP2 26.3.1", "known_error": "In our only tests with gaps over 1 eV in r²SCAN, on three oxides and TiCoSb, whose gaps reach 2.2 eV, it fell short of all 14 measured coefficients, typically by a third. Our checks add no k-points between the lines that a note describes, so a value can occasionally be off by several times what they show, above all where many bands cross near an edge, as in a supercell."}, "notes": ["Each mass is that of one parabolic band with as many holes and the same conductivity or Seebeck coefficient.", "The values without an axis are for grains of all orientations side by side.", "While one sign of carrier conducts, the coefficient depends on how the relaxation time changes with energy, and not on its length. The second set of values has scattering in proportion to the density of states, which in doped crystals missed measurements by more, nearly always falling short, and sometimes had the wrong sign.", "Doping only moves the Fermi level in the static crystal's bands, which is crude at 10²¹ per cm³. Phonon drag and polarons are left out, and whether the crystal can be so doped or so heated isn't calculated.", "The remaining notes are on the crystal's structure and ground state.", "In a wide-gap oxide of Ti, V, Nb, Ta, Mo or W, the gap in r²SCAN is typically 0 to 15% below the measured edge of absorption, by our tests."], "caution": "Some of these results are doubtful; see the notes after them.", "structure": {"cell": {"a": 6.335, "c": 12.458}, "sites": [["Ba", "2c", "1/3", "2/3", 0.25], ["Nb", "2d", "1/3", "2/3", 0.75], ["Nb", "6g", 0.6474, 0, 0], ["O", "4f", "1/3", "2/3", 0.0329], ["O", "6g", 0.2405, 0, 0], ["O", "12i", 0.0716, 0.437, 0.6519]], "relaxed_in": "r²SCAN", "starting_structure": "a calculated one from the Materials Project"}, "values": {"net_doping_per_cm3": [1e+18, 1e+19, 1e+20, 1e+21], "seebeck_coefficient_microvolt_per_K": {"300 K": [655, 459, 281, 155], "600 K": [786, 588, 392, 203], "900 K": [822, 623, 425, 228]}, "seebeck_coefficient_with_scattering_by_density_of_states_microvolt_per_K": {"300 K": [520, 323, 140, 75], "600 K": [675, 477, 284, 130], "900 K": [748, 550, 353, 169]}, "seebeck_coefficient_by_axis_microvolt_per_K": {"a": {"300 K": [665, 469, 290, 158], "600 K": [788, 590, 393, 201], "900 K": [818, 620, 422, 223]}, "c": {"300 K": [572, 375, 192, null], "600 K": [765, 567, 375, 226], "900 K": [871, 673, 477, null]}}, "conductivity_over_relaxation_time_1e18_per_ohm_m_s": {"300 K": [0.0079, 0.078, 0.72, 5.8], "600 K": [0.0058, 0.058, 0.58, 5.4], "900 K": [0.0047, 0.046, 0.46, 4.4]}, "conductivity_over_relaxation_time_by_axis_1e18_per_ohm_m_s": {"a": {"300 K": [0.011, 0.1, 0.98, 8.3], "600 K": [0.0082, 0.082, 0.81, 7.7], "900 K": [0.0065, 0.065, 0.65, 6.1]}, "c": {"300 K": [0.0025, 0.024, 0.2, null], "600 K": [0.0011, 0.011, 0.1, 0.84], "900 K": [0.00092, 0.0092, 0.091, null]}}, "fermi_level_below_the_valence_band_top_eV": {"300 K": [-0.12, -0.06, 0.0, 0.08], "600 K": [-0.33, -0.21, -0.09, 0.04], "900 K": [-0.56, -0.38, -0.2, -0.01]}, "conductivity_mass_in_electron_masses": {"300 K": [3.6, 3.6, 3.9, 4.9], "600 K": [4.8, 4.8, 4.9, 5.2], "900 K": [6.1, 6.1, 6.1, 6.4]}, "seebeck_mass_in_electron_masses": {"300 K": [3.5, 3.6, 4.1, 6.4], "600 K": [4.8, 4.8, 4.9, 4.9], "900 K": [4.2, 4.2, 4.2, 4.1]}, "highest_power_factor_over_relaxation_time_1e10_W_per_m_K2_s": {"300 K": 14, "600 K": 22, "900 K": 23}, "doping_at_that_power_factor_per_cm3": {"300 K": 1e+21, "600 K": 1e+21, "900 K": 1e+21}, "seebeck_coefficient_at_that_power_factor_microvolt_per_K": {"300 K": 155, "600 K": 203, "900 K": 228}, "gap_of_these_bands_eV": 4.07}, "ground_state": {"method": "r²SCAN", "program": "dft", "energy_above_hull_meV_per_atom": 22, "magnetic_order": "none"}, "notes_on_the_results": {"notes": ["The bands are r²SCAN's, corrected by a fit to HSE06's own levels at 36 k-points. Near the edges the fit misses a point that is left out of it by about 2 meV, on average.", "The bands have a gap of 4.07 eV, against a gap of 3.12 eV in r²SCAN with spin–orbit coupling.", "The sums count the calculated bands' states within 1.2 eV of the band edges, with BoltzTraP2's limit on the Fermi function's argument (fd._FD_XMAX) set to 60. For the second set, our script finds the mean squared velocity at each energy in bins of 0.005 meV, on up to eight randomly shifted k-meshes.", "BoltzTraP2 interpolated the bands from 175 k-points that symmetry leaves distinct, and misses further points near the edges by about 2 meV. The crystal's lattice planes lie up to 12.5 Å apart, so each k-point near a band edge was put on a line of 12 across the zone, at right angles to those planes. As a check, the sums were repeated with lines of half as many, and with a Fourier series that is smoother from one line to the next, each time with other random shifts. That changes the given tables of Seebeck coefficients and conductivities by 5% or less, with a coefficient's size taken as at least 86 μV/K and at most 500. Any that it changes by over 5%, or doesn't give, is null, as is an axis's coefficient wherever its conductivity is. So is any mass or power factor that rests on one, or itself changes by over 10%, or whose best doping isn't settled.", "The highest power factor is sought among the dopings of 10¹⁷ to 10²¹ per cm³ that give the coefficient the carriers' own sign, and leave the Fermi level within 0.5 eV of the gap. At 300, 600 and 900 K it is still rising at one of those limits."]}, "run_times": {"this_property": ["r²SCAN+SOC single point with band energies, 6 runs (32 atoms, 32 k-points): from 26 s (bands at 4 k-points) to 74 s (bands at 32 k-points) on 16 vCPUs (AMD EPYC), summing to 4.7 min.", "Gaussian-process model of a hybrid's correction to the bands, 3 runs: 1 to 2 s each on 4 vCPUs (AMD EPYC), summing to 4 s.", "HSE06+SOC single point with band energies, 5 runs (32 atoms, 18 k-points, bands at 6 k-points, light settings): 10 to 12 min each on 16 vCPUs (AMD EPYC), summing to 56 min.", "r²SCAN+SOC single point with band energies, 3 runs (32 atoms, 32 k-points, bands at 40 k-points): 80 s to 3.3 min each on 16 vCPUs (Intel Xeon), summing to 6.1 min.", "BoltzTraP2, band interpolation and Boltzmann transport, 3 runs (32 atoms, 64 bands): from 61 s (175 irreducible k-points) to 72 s (142 irreducible k-points) on 4 vCPUs, summing to 3.2 min.", "Together these used 18 vCPU-hours."]}}